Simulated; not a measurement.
{"formula": "K2Hg3Ge2Se8", "space_group": "Aea2", "property": "refractive index and optical absorption", "method": {"name": "r²SCAN+rVV10 by independent particles, moved to HSE06's gap, without excitons, local fields, phonons or spin–orbit coupling", "program": "dft", "known_error": "In our tests on 54 crystals with direct gaps over 1.2 eV, it missed the refractive index measured below the gap by 3% on average, while Abbe numbers were about a quarter too high, and absorption near the edge was often only half the measured."}, "notes": ["If p, d or f levels of Hg form a band edge, spin–orbit coupling mixes them, which can brighten a weak or forbidden transition, though not one that parity forbids, and can shrink the spread between polarisations.", "The onsets share the error of HSE06's gap. In our tests on 150 semiconductors to which it gave 1 to 4 eV, HSE06 missed the measured gap by 0.3 eV on average, and was up to about 1 eV too narrow in ionic ones.", "Coordinates of k are in the reciprocal axes of the conventional cell.", "The remaining notes are on the crystal's structure and ground state.", "Without spin–orbit coupling, a narrow gap in r²SCAN+rVV10 of a compound of Sb, Te, Hg or Tl can be too wide as well as too narrow."], "values": {"refractive_index_at_long_wavelengths": 2.52, "electronic_permittivity": 6.35, "refractive_index_at_589_nm": 2.77, "refractive_index_at_589_nm_by_polarisation": {"along a": 2.87, "along b": 2.9, "along c": 2.53}, "birefringence_at_long_wavelengths": 0.305, "birefringence_at_589_nm": 0.368, "abbe_number": null, "onset_of_direct_absorption_at_1_per_μm_eV": 2.48, "onset_above_band_gap_eV": 0.84, "onset_of_direct_absorption_at_10_per_μm_eV": 2.9, "direct_absorption_at_589_nm_per_μm": 0, "efficiency_of_an_ideal_solar_cell_0.5_μm_thick_by_direct_absorption_percent": 8.4}, "structure": {"cell": {"a": 19.97, "b": 10.138, "c": 8.491}, "sites": [["K", "8b", 0.1206, 0.2109, 0], ["Hg", "4a", 0, 0, 0.3523], ["Hg", "8b", 0.2422, 0.4573, 0.1847], ["Ge", "8b", 0.1314, 0.2156, 0.501], ["Se", "8b", 0.0316, 0.2372, 0.3483], ["Se", "8b", 0.119, 0.0218, 0.6549], ["Se", "8b", 0.1321, 0.4112, 0.6538], ["Se", "8b", 0.2274, 0.2089, 0.3489]], "relaxed_in": "r²SCAN+rVV10", "starting_structure": "a measured one from the Crystallography Open Database"}, "ground_state": {"method": "r²SCAN+rVV10", "program": "dft", "energy_above_hull_meV_per_atom": 0, "magnetic_order": "none"}, "notes_on_the_results": {"notes": ["Every transition is moved up by 0.54 eV, which makes the least direct gap 2.12 eV, as in HSE06. The band gap in HSE06 is 1.64 eV, and without phonons nothing is absorbed between the two.", "The transition across r²SCAN+rVV10's least direct gap, at the zone-boundary point k = (0, 1, 0), is forbidden or nearly so: its Kane energy 2|p|²/m is under 0.01 eV. The first transition at that point whose mean Kane energy is 1 eV or more lies 1.66 eV higher.", "Direct absorption that is under 1 per μm, but can still matter in a thick piece, begins at the least direct gap of 2.12 eV.", "Some polarisation reaches 1 per μm at 2.36 eV, and at 2.58 eV all of them do, a spread of 0.22 eV. By axis, it is first reached at 2.58 eV along a, 2.55 eV along b and 2.36 eV along c.", "Up to 9 eV, the mean ε₂, smoothed by 0.1 eV, has peaks of 8.4 at 4.4 eV and 8.5 at 6.0 eV.", "The mean index rises by 0.3139 from 656 to 486 nm, for an Abbe number of 5.7, which doesn't count, since the crystal absorbs at or near those wavelengths.", "Sunlight (AM1.5G) offers 24.4 mA/cm² above the band gap of 1.64 eV, of which a film 500 nm thick on a mirror, with no reflection at its front, absorbs 7.0 by direct transitions. With only the radiative loss of a perfect absorber with that gap, a film's efficiency would be 8.4%. With so indirect a gap a real film also absorbs with a phonon's help, as silicon does, and could be far more efficient."]}, "run_times": {"this_property": ["HSE06 single point with band energies (30 atoms, 12 k-points, bands at 3 k-points): 68 s on 32 vCPUs (AMD EPYC).", "r²SCAN+rVV10 single point with independent-particle optics (30 atoms, 24 k-points, 12-point k-mesh for the optics, 386 bands, k·p interpolation between the k-points): 75 s on 16 vCPUs (AMD EPYC).", "r²SCAN+rVV10 single point with independent-particle optics (30 atoms, 24 k-points, 1 k-point for the optics, 55 empty bands): 66 s on 16 vCPUs (AMD EPYC).", "Together these used 74 vCPU-minutes."]}}